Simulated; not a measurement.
{"formula": "C26H39Cl2N2O4Y", "space_group": "C2", "property": "effective masses", "method": {"name": "r²SCAN+rVV10 without spin–orbit coupling or phonons, as the bare bands' conductivity masses, averaged over each edge's carriers at 300 K", "program": "The DFT code and BoltzTraP2 26.3.1"}, "notes": ["A carrier's mass is the harmonic mean over directions.", "The distance to the next band is the least at one k-point, among the states within 0.1 eV of the edge.", "A density-of-states mass gives the effective density of states at 300 K, and can lie under the conductivity mass where a band isn't parabolic.", "Values are capped at 50 mₑ. A heavier mass is only rough, and the interpolation's noise can make it far too light.", "Coordinates of k are in the reciprocal axes of the conventional cell.", "The remaining notes are on the crystal's structure and ground state.", "In a crystal of molecules, the gap in r²SCAN+rVV10 was typically 35 to 45% narrower than by G₀W₀ in our tests."], "structure": {"cell": {"a": 10.975, "b": 14.415, "c": 8.368, "beta": 94.7}, "sites": [["N", "4c", 0.1003, -0.0022, 0.7699], ["H", "2a", 0, 0.6294, 0], ["H", "4c", 0.0168, 0.1875, 0.365], ["H", "4c", 0.033, 0.5208, 0.181], ["H", "4c", 0.0685, 0.2826, 0.2561], ["H", "4c", 0.0586, 0.6521, 0.3795], ["H", "4c", 0.069, 0.3765, 0.6197], ["H", "4c", 0.0956, 0.7141, 0.786], ["H", "4c", 0.0943, 0.3261, 0.9887], ["H", "4c", 0.1039, 0.9493, 0.4286], ["H", "4c", 0.1131, 0.4366, 0.2995], ["H", "4c", 0.119, 0.0897, 0.5764], ["H", "4c", 0.1204, 0.5706, 0.5211], ["H", "4c", 0.1468, 0.2809, 0.5444], ["H", "4c", 0.1629, 0.467, 0.1097], ["H", "4c", 0.2016, 0.6725, 0.4869], ["H", "4c", 0.2122, 0.2409, 0.0206], ["H", "4c", 0.2377, 0.3889, 0.8153], ["H", "4c", 0.2232, 0.6207, 0.2022], ["H", "4c", 0.2093, 0.7777, 0.2339], ["H", "4c", 0.2376, 0.4369, 0.5174], ["Y", "2a", 0, 0.067, 0], ["C", "2a", 0, 0.7044, 0], ["C", "2a", 0, 0.8999, 0], ["C", "4c", 0.013, 0.2445, 0.7142], ["C", "4c", 0.0509, 0.8492, 0.88], ["C", "4c", 0.0526, 0.7522, 0.8782], ["C", "4c", 0.1006, 0.9081, 0.7598], ["C", "4c", 0.1094, 0.3091, 0.6511], ["C", "4c", 0.1244, 0.4941, 0.2166], ["C", "4c", 0.1431, 0.6192, 0.4278], ["C", "4c", 0.1501, 0.2748, 0.9309], ["C", "4c", 0.1691, 0.0331, 0.6391], ["C", "4c", 0.1741, 0.9485, 0.5287], ["C", "4c", 0.2097, 0.3173, 0.791], ["C", "4c", 0.2053, 0.5702, 0.2953], ["O", "4c", 0.0701, 0.2039, 0.8587], ["O", "4c", 0.1487, 0.8706, 0.6326], ["Cl", "4c", 0.2065, 0.0778, 0.1786]], "relaxed_in": "r²SCAN+rVV10", "starting_structure": "a measured one from the Crystallography Open Database"}, "values": {"electron_mass_mₑ": "over 50", "electron_masses_by_direction_mₑ": {"at 17° from [10−1]": 40, "along b": "over 50", "along [101]": "over 50"}, "electron_density_of_states_mass_mₑ": 16, "effective_density_of_conduction_states_at_300_K_per_cm3": 1.7e+21, "conduction_bottom_at": "near k = (0.38, 0, 0.23)", "distance_to_the_next_conduction_band_eV": 0.4, "hole_mass_mₑ": "over 50", "hole_masses_by_direction_mₑ": {"along b": 34, "at 2° from a": "over 50", "at 2° from the normal to the ab plane": "over 50"}, "hole_density_of_states_mass_mₑ": 14, "effective_density_of_valence_states_at_300_K_per_cm3": 1.4e+21, "valence_top_at": "zone-boundary point k = (0, 0, 0.5)", "distance_to_the_next_valence_band_eV": 0.44}, "ground_state": {"method": "r²SCAN+rVV10", "program": "dft", "energy_above_hull_meV_per_atom": 178, "magnetic_order": "none"}, "notes_on_the_results": {"notes": ["The conduction band comes within 0.02 eV of its bottom at Γ too.", "Electrons, whose edge lies at a point near k = (0.38, 0, 0.23): 40.4 mₑ at 17° from [10−1], 88 along b and 690 along [101], with a harmonic mean of 80. Their band comes within 0.02 eV of that edge at Γ, where the gap counts as direct. Their density-of-states mass, with all bands and valleys, is 16.5 mₑ. At the edge's own wavevector, the next band lies 0.44 eV higher. Among the states within 0.1 eV of the edge, that vertical distance falls to about 0.40 eV.", "The valence band comes within 0.02 eV of its top at Γ too.", "Holes, whose edge lies at the zone-boundary point k = (0, 0, 0.5): 33.7 mₑ along b, 60 at 2° from a and 1700 at 2° from the normal to the ab plane, with a harmonic mean of 64. Their band comes within 0.02 eV of that edge at Γ, where the gap counts as direct. Their density-of-states mass, with all bands and valleys, is 14.4 mₑ. At the edge's own wavevector, the next band lies 0.55 eV lower. Among the states within 0.1 eV of the edge, that vertical distance falls to about 0.44 eV.", "The remaining notes are on the crystal's structure and ground state.", "Its volume ends 5% smaller than in the measured structure from which it began. The calculation leaves out thermal and zero-point expansion."], "on_the_method": {"known_error": "We have no test on crystals of molecules or on bands as narrow as its electrons' and holes', whose masses depend strongly on the functional, and whose real carriers often hop as small polarons."}}, "run_times": {"this_property": ["r²SCAN+rVV10 single point with band energies, 5 runs (74 atoms, 16 k-points): from 19 s (bands at 1 k-point) to 5.2 min (bands at 320 k-points) on 16 vCPUs, summing to 10 min.", "BoltzTraP2, band interpolation and Boltzmann transport (74 atoms, 4 bands, 32 irreducible k-points): 3 s on 4 vCPUs (AMD EPYC).", "Together these used 2.8 vCPU-hours."]}}